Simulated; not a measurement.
{"formula": "Pd6Cu2Ga", "space_group": "Fmmm", "property": "electric field gradients and quadrupole couplings", "method": {"name": "r²SCAN", "program": "our DFT code", "known_error": "In our tests on 74 crystals, 83 quadrupole couplings of various elements lay typically 10% from the measured ones, and within 25% four times in five, though small ones can be far off."}, "notes": ["The gradients are for atoms at rest. Vzz is the tensor's principal value of largest size. A coupling is the size of eQVzz/h, for the isotope's tabulated quadrupole moment Q (Stone, IAEA, INDC(NDS)-0833, 2021). A site's number counts its element's sites in the structure's order."], "caution": "Some of these results are doubtful; see the notes after them.", "values": {"sites": {"Pd1": {"Vzz_1e21_V_per_m2": -3.19, "asymmetry": 0.24, "isotope": "105Pd", "quadrupole_coupling_size_MHz": 50.9, "highest_NQR_line_MHz": 15.1}, "Pd2": {"Vzz_1e21_V_per_m2": 2.77, "asymmetry": 0.31, "isotope": "105Pd", "quadrupole_coupling_size_MHz": 44.2, "highest_NQR_line_MHz": 13.0}, "Cu": {"Vzz_1e21_V_per_m2": -1.1, "asymmetry": 0.01, "Vzz_axis": "along b", "isotope": "63Cu", "quadrupole_coupling_size_MHz": 5.88, "highest_NQR_line_MHz": 2.94}, "Ga": {"Vzz_1e21_V_per_m2": -1.48, "asymmetry": 0.3, "isotope": "69Ga", "quadrupole_coupling_size_MHz": 6.1, "highest_NQR_line_MHz": 3.1}}}, "structure": {"cell": {"a": 4.053, "b": 10.286, "c": 12.094}, "sites": [["Pd", "8h", 0, 0.3478, 0], ["Pd", "16m", 0, 0.1574, 0.1648], ["Cu", "8i", 0, 0, 0.3275], ["Ga", "4a", 0, 0, 0]], "relaxed_in": "r²SCAN", "starting_structure": "a calculated one from the Alexandria database"}, "ground_state": {"method": "r²SCAN", "program": "our DFT code", "energy_above_hull_meV_per_atom": 0, "magnetic_order": "none"}, "notes_on_the_results": {"notes": ["By Löwdin's projections, Cu's d orbitals hold 9.76 electrons, and dxy + dx²−y² − (dxz + dyz)/2 − dz² is −0.02, with z along the axis of Vzz. These counts move charge from anions to cations, so they compare only between sites with like neighbours, and to about 0.03 electron. A positive imbalance makes Vzz more positive, but uneven p orbitals, which aren't counted, often outweigh it.", "The gradient at Pd1 and Pd2 is what is left of large parts that cancel. In our repeats of gradients over 0.3 × 10²¹ V/m² that passed our other checks, our DFT code's and VASP's sizes differed by over a quarter at 3 of 36 sites of Pd and 12 of 55 of Pt.", "At Pd1, Pd2 and Ga, a coarser mesh of k-points may change the gradient by up to a quarter, or by 0.04 × 10²¹ V/m² where it is small."]}, "run_times": {"this_property": ["Our DFT code, r²SCAN single point with electric field gradients, 2 runs (9 atoms): 20 s (1,536 k-points) and 39 s (3,600 k-points) on 16 vCPUs (AMD EPYC).", "Our DFT code, r²SCAN single point (9 atoms, 768 k-points): 51 s on 4 vCPUs (AMD EPYC).", "Together these used 19 vCPU-minutes."]}}